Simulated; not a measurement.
{"formula": "Ti2GaSb3", "space_group": "P-4m2", "property": "relaxed structure and formation energy", "method": {"name": "r²SCAN", "program": "dft", "known_error": "On compounds other than oxides and halides in our tests, it missed measured formation enthalpies by 0.06 eV per atom and volumes by 1.6% on average. Its competing phases and elements may have used any of our builds. Put on one zero, their energies agreed within 0.13 meV per atom in nine of ten, but about one magnetic run in fifty ended in another state."}, "notes": ["A learned potential took the relaxation's first steps, and DFT finished it. No distortion of lower symmetry was looked for, except any that an order of spins or orbitals brings, so the crystal may be unstable against one.", "The values with spin–orbit coupling rest on a further run, with no atom moved. All the others leave it out.", "The hull is built from a list of measured and predicted phases of these elements, in the same method. Most of those were relaxed by a learned potential and then loosely by DFT, which in a few left the potential's cell as it was.", "In our tests the cohesive energies of 22 transition metals missed by 0.4 eV per atom on average, and a compound carries its elements' errors in proportion.", "The states at the Fermi level are averaged over about 0.1 eV.", "A label such as Sb1 counts that element's sites, in the structure's order.", "The formation energy is relative to ω-Ti (lower in r²SCAN than its usual form), α-Ga and rhombohedral Sb.", "Our list of phases has no other structure of this formula, so none was compared."], "structure": {"cell": {"a": 3.819, "c": 8.346}, "sites": [["Ti", "2g", 0, 0.5, 0.2587], ["Ga", "1a", 0, 0, 0], ["Sb", "1b", 0.5, 0.5, 0], ["Sb", "2g", 0, 0.5, 0.6169]], "relaxed_in": "r²SCAN", "before_relaxation": {"source": "a calculated one, made by putting other elements into a structure from the Materials Project or the Crystallography Open Database and relaxing it with the learned potential PET-OMat", "space_group": "P-4m2", "cell": {"a": 3.862, "c": 8.277}, "sites": [["Ti", "2g", 0, 0.5, 0.2579], ["Ga", "1a", 0, 0, 0], ["Sb", "1b", 0.5, 0.5, 0], ["Sb", "2g", 0, 0.5, 0.6169]]}}, "values": {"formation_energy_eV_per_atom": -0.417, "energy_above_hull_meV_per_atom": 40, "cohesive_energy_eV_per_atom": 3.72, "band_gap_eV": 0.0, "states_at_fermi_level_per_eV_per_atom": 0.42, "unenhanced_sommerfeld_coefficient_mJ_per_K2_per_mol_of_atoms": 0.98, "density_g_per_cm3": 7.24, "volume_Å3_per_atom": 20.28, "magnetic_order": "none", "formation_energy_with_spin_orbit_eV_per_atom": -0.415, "band_gap_with_spin_orbit_eV": 0.0, "states_at_fermi_level_with_spin_orbit_per_eV_per_atom": 0.43, "dimensions_of_bonding": 3, "is_polar": false, "nearest_neighbours_Å": {"Ga–Sb": 2.7, "Ti–Ga": 2.88, "Ti–Sb": 2.88}, "neighbours": {"Ti": "2 Ga at 2.88 Å and 7 Sb (2 at 2.88, 4 at 2.89 and 1 at 2.99 Å)", "Ga": "4 Sb at 2.70 Å and 4 Ti at 2.88 Å", "Sb1": "4 Ga at 2.70 Å and 4 Ti at 2.88 Å", "Sb2": "5 Ti (4 at 2.89 and 1 at 2.99 Å) and 4 Sb at 3.33 Å"}, "shortest_distances_of_other_pairs_Å": {"Ti–Ti": 3.82, "Ga–Ga": 3.82}, "lowest_mixture_of_other_formulas": [{"formula": "TiSb", "space_group": "P6_3/mmc", "share_of_atoms": 0.667, "formation_energy_eV_per_atom": -0.567, "structure_is_from": "the Materials Project"}, {"formula": "GaSb", "space_group": "F-43m", "share_of_atoms": 0.333, "formation_energy_eV_per_atom": -0.235, "structure_is_from": "the Materials Project"}], "energy_above_that_mixture_meV_per_atom": 40}, "notes_on_the_results": {"notes": ["The relaxed crystal is itself among the listed phases, one built by analogy with a form of Hf₂GaSb₃.", "No lower state came from starting with parallel or opposed spins."]}, "run_times": {"relaxation_and_ground_state": ["The learned potential PET-MAD, first guess at the structure, which DFT may not use (6 atoms): 9 s on 4 vCPUs (AMD EPYC).", "r²SCAN single point, 13 runs: from 5 s (6 atoms, 300 k-points, light settings) to 30 s (12 atoms, 196 k-points, spin-polarised, light settings) on 4 vCPUs, summing to 2.8 min.", "r²SCAN single point (12 atoms, 192 k-points, spin-polarised, light settings): 15 s on 16 vCPUs (AMD EPYC).", "r²SCAN relaxation (6 atoms, 294 k-points, 5 steps): 18 s on 4 vCPUs (Intel Xeon Platinum 8375C).", "r²SCAN single point with band energies (6 atoms, 384 k-points, bands at 178 k-points): 20 s on 4 vCPUs (Intel Xeon 6975P-C).", "r²SCAN single point with density of states (6 atoms, 144 k-points, 1,152-point k-mesh for the density of states): 12 s on 4 vCPUs (Intel Xeon 6975P-C).", "r²SCAN+SOC single point with density of states (6 atoms, 144 k-points, 1,152-point k-mesh for the density of states): 27 s on 4 vCPUs (AMD EPYC 9R45).", "Together these used 21 vCPU-minutes."]}}